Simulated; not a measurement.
{"formula": "Rb2ZrF6", "space_group": "P-3m1", "property": "relaxed structure and formation energy", "method": {"name": "r²SCAN", "program": "dft", "known_error": "On oxides and halides in our tests, it missed measured formation enthalpies by 0.07 eV per atom and volumes by 1% on average. Its competing phases and elements may have used one too. Put on one zero, their energies agreed within 0.13 meV per atom in nine of ten, but about one magnetic run in fifty ended in another state."}, "notes": ["A learned potential took the relaxation's first steps, and DFT finished it. No distortion of lower symmetry was looked for, except any that an order of spins or orbitals brings, so the crystal may be unstable against one.", "The hull is built from a list of measured and predicted phases of these elements, in the same method. Most of those were relaxed by a learned potential and then loosely by DFT, which in a few left the potential's cell as it was.", "In our tests the cohesive energies of 22 transition metals missed by 0.4 eV per atom on average, and a compound carries its elements' errors in proportion.", "The formation energy is relative to bcc Rb, ω-Zr (lower in r²SCAN than its usual form) and F₂ molecules.", "The gap of a halide in r²SCAN is typically 25 to 35% too narrow, by our tests."], "structure": {"cell": {"a": 6.124, "c": 4.766}, "sites": [["Rb", "2d", "1/3", "2/3", 0.3019], ["Zr", "1a", 0, 0, 0], ["F", "6i", 0.1592, 0.8408, 0.7691]], "relaxed_in": "r²SCAN", "before_relaxation": {"source": "a measured one from the Crystallography Open Database", "space_group": "P-3m1", "cell": {"a": 6.16, "c": 4.82}, "sites": [["Rb", "2d", "1/3", "2/3", 0.309], ["Zr", "1a", 0, 0, 0], ["F", "6i", 0.167, 0.833, 0.794]]}}, "values": {"formation_energy_eV_per_atom": -3.676, "energy_above_hull_meV_per_atom": 0, "cohesive_energy_eV_per_atom": 5.06, "band_gap_eV": 7.61, "gap_is_direct": true, "least_direct_gap_eV": 7.61, "density_g_per_cm3": 4.04, "volume_Å3_per_atom": 17.2, "magnetic_order": "none", "dimensions_of_bonding": 3, "is_polar": false, "nearest_neighbours_Å": {"Zr–F": 2.02, "Rb–F": 2.89}, "neighbours": {"Rb": "12 F (3 at 2.89, 6 at 3.08 and 3 at 3.14 Å) [RbF₁₂ anticuboctahedron]", "Zr": "6 F at 2.02 Å [ZrF₆ octahedron, angles 87 to 93°]", "F": "1 Zr at 2.02 Å and 4 Rb (1 at 2.89, 2 at 3.08 and 1 at 3.14 Å)"}, "shortest_distances_of_other_pairs_Å": {"Rb–Zr": 3.82}, "lowest_mixture_of_other_formulas": [{"formula": "Rb5Zr2F13", "space_group": "C2/m", "share_of_atoms": 0.741, "formation_energy_eV_per_atom": -3.602, "structure_is_by_analogy": true}, {"formula": "RbZrF5", "space_group": "P-1", "share_of_atoms": 0.259, "formation_energy_eV_per_atom": -3.841, "structure_is_from": "the Materials Project"}], "energy_above_that_mixture_meV_per_atom": -12}, "measured": ["Measured at an unlisted temperature: a = 6.160 Å and c = 4.820 Å (Bode and Teufer, Zeitschrift für anorganische und allgemeine Chemie 283, 18, 1956; COD 1534286). The relaxed volume is 2.3% smaller. In the measured cell, the relaxed fractional coordinates put every atom within 0.15 Å of its measured place.", "Measured: volume 17.60 Å³/atom (diffraction)."], "notes_on_the_results": {"notes": ["Another structure of this formula, one built by analogy with a form of K₂ZrF₆, in space group C2/c, lies 5 meV per atom below the crystal, which counts as a tie, and its volume is about 8% smaller.", "The relaxed crystal is itself among the listed phases, one from the Materials Project, and the Materials Project or the COD lists a sample in its space group.", "No moments survive from a start with parallel spins.", "The band gap is direct, at Γ. The valence bands are as high at a point near k = (0, 0.26, 0.33), to within 0.01 eV. Here k is in the reciprocal axes of the conventional cell."]}, "run_times": {"relaxation_and_ground_state": ["r²SCAN single point, 2 runs (9 atoms): 8 s (252 k-points) and 10 s (80 k-points, spin-polarised) on 4 vCPUs (AMD EPYC).", "r²SCAN relaxation (9 atoms, 80 k-points, 4 steps): 8 s on 4 vCPUs (AMD EPYC).", "r²SCAN single point with band energies, 2 runs (9 atoms, 80 k-points): 8 s (bands at 15 k-points) and 10 s (bands at 69 k-points) on 4 vCPUs (AMD EPYC).", "Together these used 2.9 vCPU-minutes."]}}